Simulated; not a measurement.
{"formula": "Co2NiPd6", "space_group": "C2/m", "property": "magnetocrystalline anisotropy and orbital moments", "method": {"name": "r²SCAN with spin–orbit coupling, in the projected form, by second variation, summed by tetrahedra, without the spins' canting", "program": "dft", "known_error": "On 20 ferromagnetic metals in our tests, given their measured structures and orders, it had the measured easy direction for 16 and the anisotropy constant within a factor of two for 10, but another order can reverse its sign. r²SCAN has no unique form for spins that can tilt. On 60 random magnets with small cells, in the DFT code but with smearing, older PAW data and coarser k-meshes, the spin–orbit part in its multicollinear form, which we trust less, differed from the projected form's by a median of 21%, and had the other sign for 6."}, "notes": ["The anisotropy field is 2K/M, the magnetic hardness is √(K/μ₀M²), and the bound on the energy product is for a coercivity as large as that field.", "The anisotropy is for 0 K, and includes the dipolar energy. We haven't tested the orbital moments against measurements.", "An element's sites are numbered as they come in the structure.", "The remaining notes are on the crystal's structure and ground state.", "r²SCAN puts the magnetic metals Cr, Fe and Co too low in energy beside many of their compounds, so one that has been made can seem unstable, most of all where that element is among its competing phases.", "r²SCAN can give a metal moments that are too large, or that the real one lacks, and can choose the wrong order."], "caution": "The crystal's structure or ground state is in some doubt; see the notes after the results.", "values": {"anisotropy_constant_MJ_per_m3": 0.58, "anisotropy_energy_meV_per_magnetic_atom": 0.15, "easy_axis": "b", "hard_axis": "[101]", "direction_is_clear_of_the_k_point_error": true, "anisotropy_field_T": 2.2, "magnetic_hardness_parameter": 1.27, "bound_on_the_energy_product_kJ_per_m3": 89, "spin_magnetisation_T": 0.67, "orbital_moments_μB": {"spins along b": {"Co": 0.089, "Ni": 0.073, "Pd1": 0.03, "Pd2": 0.034, "Pd3": 0.032}, "spins along [−0.19 0 1]": {"Co": 0.079, "Ni": 0.064, "Pd1": 0.034, "Pd2": 0.039, "Pd3": 0.031}}}, "structure": {"cell": {"a": 10.87, "b": 3.882, "c": 6.156, "beta": 106.83}, "sites": [["Co", "4i", 0.4433, 0, 0.6538], ["Ni", "2a", 0, 0, 0], ["Pd", "4i", 0.1045, 0, 0.675], ["Pd", "4i", 0.2147, 0, 0.3314], ["Pd", "4i", 0.3453, 0, 0.9973]], "relaxed_in": "r²SCAN", "starting_structure": "a calculated one from the Alexandria database"}, "ground_state": {"method": "r²SCAN", "program": "dft", "energy_above_hull_meV_per_atom": 16, "magnetic_order": "ferromagnetic"}, "notes_on_the_results": {"notes": ["Spin–orbit coupling is added to the collinear state by second variation. In r²SCAN the spin moments within atomic spheres are Co 2.30, Ni 1.10, Pd1 0.31, Pd2 0.30, Pd3 0.28 μB. The magnetic atoms are taken to be those of Co and Ni.", "The easiest direction is b. Spins along [−0.19 0 1] cost 0.149 meV per magnetic atom more, and along [101], the hardest, 0.325. The barrier between the first two is K = 0.58 MJ/m³, to within about 0.02 from the k-points and how they are summed.", "In meV per magnetic atom, the energy along [−0.19 0 1] less that along b is made of +0.161 from spin–orbit coupling in second variation with smearing, −0.006 from removing the smearing and −0.006 from the dipolar fields between the atoms (without a sample's shape). Half the change in each element's spin–orbit energy is Co +0.037, Ni +0.060, Pd +0.064. That splits what two elements cause together equally between them, and would add up to the first part if second order were exact.", "Orbital moments are means over a site's atoms, projected on orthogonalised (Löwdin) atomic orbitals, in second variation, and positive where parallel to the atom's spin.", "The dipolar part is summed over the spin density of the run without spin–orbit coupling. It leaves out each atom's field on itself, taking an atom to be all the points that lie nearest to it.", "In its projected form, r²SCAN sees the spin density only along the direction that is being tested, so a tilt of the spins away from that direction has no exchange field. Symmetry lets the spins cant when they lie along some of these directions. The projected form leaves out the energy of that canting, which can exceed the whole anisotropy, and reverse its sign.", "The finest k-mesh has 7,776 points. The directions' energies are summed on it by tetrahedra, which have no smearing but converge more slowly with the k-mesh. The density, the spin and orbital moments and the elements' shares have a Gaussian smearing of 0.1 eV. The PAW data and the cutoff, of 561 eV, are the defaults of the DFT code.", "The remaining notes are on the crystal's structure and ground state.", "The crystal lies 16 meV per atom above another structure of this formula, one built by analogy with a form of Fe₂NiPd₆, in space group Fmmm."]}, "run_times": {"this_property": ["r²SCAN single point (9 atoms, 288 k-points, spin-polarised): 54 s on 8 vCPUs (Intel Xeon).", "NumPy and SciPy, dipolar sum over the spin density: 7 s on 8 vCPUs (Intel Xeon).", "r²SCAN single point with force-theorem magnetic anisotropy, continued from the converged state, 2 runs (9 atoms, 288 k-points, spin-polarised): 7.1 min (2,304-point k-mesh for the non-self-consistent bands) and 18 min (7,776-point k-mesh for the non-self-consistent bands) on 8 vCPUs (Intel Xeon).", "Together these used 3.5 vCPU-hours."]}}